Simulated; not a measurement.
{"formula": "HfV2O7", "space_group": "Pa-3", "property": "Raman spectrum", "method": {"name": "harmonic modes at Γ, from force constants, Born charges and Raman tensors by perturbation theory in r²SCAN, with Placzek's formula for a powder's areas at 532 nm and 300 K, off resonance", "program": "The DFT code, with our own scripts for the modes, their symmetries and their areas", "known_error": "In our tests on 40 insulators, half of 110 measured Raman lines were met within 1.4%, and nine in ten within 7%; the line of largest area was the one that is measured strongest in 8 of 10 crystals (whose spectra we took from memory), and no efficiency was set against a measured one."}, "notes": ["Strongest means of largest area. Widths aren't calculated, and a narrow line may stand taller.", "Only a few kinds of bond are examined in naming a mode's motion, so it may also stretch others.", "The values leave out spin–orbit coupling.", "The remaining notes are on the crystal's structure and ground state.", "In our tests on thirteen oxides of pentavalent V, the gap in r²SCAN was from 13% narrower than the measured one to 30% wider, and more often wider."], "caution": "Some of these results are doubtful; see the notes after them.", "structure": {"cell": {"a": 8.874}, "sites": [["Hf", "4a", 0, 0, 0], ["V", "8c", 0.3854, 0.3854, 0.3854], ["O", "4b", 0.5, 0.5, 0.5], ["O", "24d", 0.0634, 0.7039, 0.4078]], "relaxed_in": "r²SCAN", "starting_structure": "a calculated one from the Materials Project"}, "values": {"lines_allowed_by_symmetry": 20, "strongest_line_cm-1": 818, "strongest_line_percent_of_area": 45, "strongest_line_efficiency_1e-9_per_cm_per_sr": 690, "total_efficiency_1e-9_per_cm_per_sr": 1600, "lines": [{"frequency_cm-1": 107, "symmetry": "Tg", "area_percent_of_strongest": 3, "kinetic_energy_and_motion": "O 100%; turns V₂O₇ groups"}, {"frequency_cm-1": 169, "symmetry": "Tg", "area_percent_of_strongest": "<1", "kinetic_energy_and_motion": "O 96%; turns V₂O₇ groups"}, {"frequency_cm-1": 190, "symmetry": "Ag", "area_percent_of_strongest": 3, "kinetic_energy_and_motion": "O 92%"}, {"frequency_cm-1": 203, "symmetry": "Eg", "area_percent_of_strongest": 6, "kinetic_energy_and_motion": "O 73%, V 27%"}, {"frequency_cm-1": 209, "symmetry": "Tg", "area_percent_of_strongest": "<1", "kinetic_energy_and_motion": "O 80%, V 20%; bends V₂O₇ groups"}, {"frequency_cm-1": 236, "symmetry": "Ag", "area_percent_of_strongest": "<1", "kinetic_energy_and_motion": "O 96%; turns V₂O₇ groups"}, {"frequency_cm-1": 247, "symmetry": "Tg", "area_percent_of_strongest": "<1", "kinetic_energy_and_motion": "O 79%, V 21%; turns V₂O₇ groups"}, {"frequency_cm-1": 264, "symmetry": "Eg", "area_percent_of_strongest": 2, "kinetic_energy_and_motion": "O 92%; bends V₂O₇ groups"}, {"frequency_cm-1": 269, "symmetry": "Tg", "area_percent_of_strongest": 4, "kinetic_energy_and_motion": "O 76%, V 24%; bends V₂O₇ groups"}, {"frequency_cm-1": 276, "symmetry": "Tg", "area_percent_of_strongest": 3, "kinetic_energy_and_motion": "O 73%, V 27%; bends V₂O₇ groups"}, {"frequency_cm-1": 368, "symmetry": "Eg", "area_percent_of_strongest": 7, "kinetic_energy_and_motion": "O 64%, V 36%; bends V₂O₇ groups"}, {"frequency_cm-1": 387, "symmetry": "Tg", "area_percent_of_strongest": 17, "kinetic_energy_and_motion": "O 75%, V 25%; bends V₂O₇ groups"}, {"frequency_cm-1": 400, "symmetry": "Tg", "area_percent_of_strongest": "<1", "kinetic_energy_and_motion": "O 56%, V 44%; bends V₂O₇ groups"}, {"frequency_cm-1": 502, "symmetry": "Ag", "area_percent_of_strongest": "<1", "kinetic_energy_and_motion": "V 81%, O 19%; stretches V–O symmetrically"}, {"frequency_cm-1": 509, "symmetry": "Tg", "area_percent_of_strongest": 1, "kinetic_energy_and_motion": "V 76%, O 24%; stretches V–O symmetrically"}, {"frequency_cm-1": 818, "symmetry": "Eg", "area_percent_of_strongest": 100, "kinetic_energy_and_motion": "O 70%, V 30%; stretches V–O antisymmetrically"}, {"frequency_cm-1": 831, "symmetry": "Tg", "area_percent_of_strongest": 9, "kinetic_energy_and_motion": "O 70%, V 30%; stretches V–O antisymmetrically"}, {"frequency_cm-1": 989, "symmetry": "Tg", "area_percent_of_strongest": 3, "kinetic_energy_and_motion": "O 92%; stretches V–O symmetrically"}, {"frequency_cm-1": 1027, "symmetry": "Ag", "area_percent_of_strongest": 64, "kinetic_energy_and_motion": "O 94%; stretches V–O symmetrically"}, {"frequency_cm-1": 1055, "symmetry": "Tg", "area_percent_of_strongest": 1, "kinetic_energy_and_motion": "O 80%, V 20%; stretches V–O antisymmetrically"}], "optical_modes_by_where_symmetry_allows_them": {"Raman": "4Ag + 4Eg + 12Tg", "infrared": "17Tu", "neither Raman nor infrared": "6Au + 6Eu"}, "mean_electronic_permittivity": 3.77}, "ground_state": {"method": "r²SCAN", "program": "dft", "energy_above_hull_meV_per_atom": 0, "magnetic_order": "none"}, "notes_on_the_results": {"notes": ["In its harmonic spectrum, by frozen waves, a mode at Γ or on the zone's boundary is too soft, beside the calculation's noise, to be sure of its frequency or that it's real."]}, "run_times": {"this_property": ["r²SCAN DFPT Γ-point phonons, permittivity and Born charges with their ground state (40 atoms, 3×3×3 k-mesh, further k-points of its own for the field's response): 12 min on 4 vCPUs (Intel Xeon Platinum 8259CL).", "r²SCAN DFPT Raman tensors and χ⁽²⁾ with their ground state (40 atoms, 2×2×2 k-mesh, 3×3×3 k-mesh for the density and further k-points of its own for the field's response): 4.8 min on 16 vCPUs (AMD EPYC).", "Together these used 2.0 vCPU-hours."]}}